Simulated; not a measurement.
{"formula": "Cu0.25Ag0.75CrSe2", "space_group": "R3m", "property": "random alloy", "of": {"alloy": "Cu1-xAgxCrSe2", "x": 0.75}, "method": {"name": "r²SCAN on a special quasirandom cell of 64 atoms, at 0 K and without the entropy of mixing; the gap is HSE06's without spin–orbit coupling, from that cell's highest filled level to its lowest empty one", "program": "The DFT code, and icet 4.0 for the arrangement", "known_error": "In our tests on 44 magnetic insulators of 3d metals, HSE06 missed the measured gap, mostly an edge of absorption, by 0.7 eV on average, and was usually too wide."}, "notes": ["The gap is that of one small arrangement, whose outermost levels may lie on a few atoms, so it can differ in a larger cell.", "Without a U, r²SCAN's gap in a compound with moments on an open d shell can be several times too narrow, or missing.", "HSE06 can hold up the moments of an open d shell, and open a false gap in a compound that is really a metal, or make a real gap far too wide.", "r²SCAN can choose the wrong magnetic order for an end member, or give one to a crystal that really has none.", "The cell holds only 4 Cu atoms, so it is a rough stand-in for a random alloy."], "structure": {"cell": {"a": 3.731, "c": 20.609}, "sites": [[{"Cu": 0.25, "Ag": 0.75}, "3a", 0, 0, 0], ["Cr", "3a", 0, 0, 0.1499], ["Se", "3a", 0, 0, 0.4134], ["Se", "3a", 0, 0, 0.8804]], "relaxed_in": "r²SCAN", "starting_structure": "one between the relaxed CuCrSe2 and AgCrSe2, both begun in the structure of CuCrSe2, which is a measured one from the Crystallography Open Database"}, "values": {"band_gap_eV": 1.05, "mixing_energy_meV_per_atom": 13.1, "interaction_parameter_eV_per_shared_site": 0.28, "formation_energy_eV_per_atom": -0.568, "net_spin_moment_μB_per_atom": 0.0, "mean_sizes_of_spin_moments_in_atomic_spheres_μB": {"Cr": 2.93, "Se": 0.09}, "density_g_per_cm3": 6.15, "volume_Å3_per_atom": 20.7, "volume_above_vegards_law_percent": 0.2}, "ground_state": {"method": "r²SCAN", "program": "dft", "energy_above_hull_meV_per_atom": 32}, "notes_on_the_results": {"notes": ["Among measured and predicted phases the hull is of AgCrSe2 (R3m), CuCr2Se4 (Fd-3m) and Ag, and lies 19 meV per atom below the end members in this structure, from which the mixing energy is taken.", "The cell's spins were started in the antiferromagnetic order that was found for AgCrSe2. No other start was tried, so a lower state may exist, and a real alloy's spins may be disordered. The mixing energy is taken from each end member's own lowest state, which for CuCrSe2 is antiferromagnetic.", "The structure is the supercell's average, in CuCrSe2's symmetry, and the atoms lie up to 0.66 Å from its sites. A learned potential took the relaxation's first steps, and DFT finished it.", "The formation energy is relative to fcc Ag, fcc Cu, antiferromagnetic bcc Cr and trigonal Se."]}, "run_times": {"this_property": ["r²SCAN single point, 7 runs: from 5 s (4 atoms, 578 k-points, light settings) to 15 s (4 atoms, 1,600 k-points, spin-polarised, light settings) on 4 vCPUs (AMD EPYC), summing to 63 s.", "r²SCAN single point, 7 runs (spin-polarised): from 10 s (16 atoms, 196 k-points, light settings) to 52 s (16 atoms, 400 k-points, light settings) on 16 vCPUs (AMD EPYC), summing to 3.0 min.", "r²SCAN relaxation, 2 runs (4 atoms, spin-polarised): 12 s (256 k-points, 5 steps) and 12 s (500 k-points, 2 steps) on 4 vCPUs (AMD EPYC).", "r²SCAN relaxation, 2 runs (4 atoms, spin-polarised, 3 steps): 22 s (2,916 k-points) and 24 s (3,136 k-points) on 16 vCPUs (AMD EPYC).", "r²SCAN single point with band energies, 2 runs (8 atoms, 1,568 k-points, spin-polarised): 15 s (bands at 89 k-points) and 22 s (bands at 30 k-points) on 16 vCPUs (AMD EPYC).", "The learned potential PET-OMat, first guess at the structure, which DFT may not use (4 atoms): 7 s on 4 vCPUs (Intel Xeon).", "r²SCAN single point, 16 runs: from 7 s (4 atoms, 256 k-points, light settings) to 26 s (16 atoms, 64 k-points, spin-polarised, light settings) on 4 vCPUs (AMD EPYC), summing to 4.0 min.", "r²SCAN single point, 5 runs (spin-polarised): from 11 s (8 atoms, 250 k-points, light settings) to 2.9 min (64 atoms, 32 k-points) on 16 vCPUs (AMD EPYC), summing to 3.8 min.", "r²SCAN relaxation, 3 runs (4 atoms, spin-polarised): from 9 s (108 k-points, 2 steps) to 18 s (256 k-points, 5 steps) on 4 vCPUs (AMD EPYC), summing to 40 s.", "r²SCAN relaxation, 3 runs (spin-polarised): from 8 s (8 atoms, 128 k-points, 2 steps) to 3.7 min (64 atoms, 18 k-points, 5 steps) on 16 vCPUs (AMD EPYC), summing to 4.0 min.", "r²SCAN single point with band energies, 4 runs (spin-polarised): from 16 s (8 atoms, 256 k-points, bands at 89 k-points) to 13 min (64 atoms, 32 k-points, bands at 95 k-points) on 16 vCPUs (AMD EPYC), summing to 25 min.", "r²SCAN single point with band energies (8 atoms, 256 k-points, bands at 25 k-points, spin-polarised): 19 s on 4 vCPUs (AMD EPYC).", "The learned potential PET-OMat, relaxations of the shaken end members, with the choice of their supercell (64 atoms): 18 s on 4 vCPUs (Intel Xeon).", "icet and the learned potential PET-OMat, search for a special quasirandom structure, and its relaxation to start DFT from (64 atoms): 21 s on 4 vCPUs (Intel Xeon).", "r²SCAN relaxation, unconverged (64 atoms, 18 k-points, spin-polarised, 6 steps): 5.6 min on 16 vCPUs (AMD EPYC).", "HSE06 single point with band energies, 2 runs (64 atoms, 4 k-points, bands at 3 k-points, spin-polarised): 6.9 to 9.2 min each on 32 vCPUs (AMD EPYC).", "PBEsol+U single point, 6 runs (64 atoms, 4 k-points, spin-polarised): 36 to 46 s each on 16 vCPUs (AMD EPYC), summing to 4.0 min.", "PBEsol+U search for the lowest filling of the orbitals (64 atoms, 4 k-points, spin-polarised, light settings): 92 s on 16 vCPUs (AMD EPYC).", "Together these used 22 vCPU-hours.", "Its runs, timed or not, include those on its pure end members."]}}